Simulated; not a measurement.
{"formula": "SnOF2", "space_group": "Pca2_1", "property": "Mössbauer parameters", "of": {"nucleus": "119Sn"}, "method": {"name": "r²SCAN+rVV10", "program": "dft", "known_error": "In our tests its isomer shifts missed 27 measured ones by 0.12 mm/s on average, and its splittings were typically a quarter off, and too large for tin(II)."}, "notes": ["The parameters are for atoms at rest. Velocities are for the γ ray of 23.87 keV. The splitting has the sign of eQVzz, for the excited level's tabulated quadrupole moment Q of −132 mb (Stone, IAEA, INDC(NDS)-0833, 2021).", "The isomer shift is against CaSnO₃ or SnO₂, from the density at the nucleus by a straight line that is fitted to the measured shifts of 27 sites. How well it ranks similar crystals hasn't been tested.", "Spin–orbit coupling is left out, which can move the gradients at and beside Sn. In our tests it moved some heavy elements' by next to nothing, and Bi's in Bi₂Se₃ by over half.", "The remaining notes are on the crystal's structure and ground state.", "The gap of a halide in r²SCAN+rVV10 is typically 25 to 35% too narrow, by our tests."], "structure": {"cell": {"a": 5.159, "b": 7.509, "c": 5.164}, "sites": [["Sn", "4a", 0.0125, 0.1674, 0], ["O", "4a", 0.1461, 0.0628, 0.3478], ["F", "4a", 0.1701, 0.3881, 0.0748], ["F", "4a", 0.1811, 0.7407, 0.1782]], "relaxed_in": "r²SCAN+rVV10", "starting_structure": "a calculated one from the Open Quantum Materials Database"}, "values": {"sites": {"Sn": {"isomer_shift_mm_per_s": 0.0, "quadrupole_splitting_mm_per_s": 1.29, "Vzz_1e21_V_per_m2": -15.1, "asymmetry": 0.46, "Vzz_axis": "along its bonds to F and O"}}}, "ground_state": {"method": "r²SCAN+rVV10", "program": "dft", "energy_above_hull_meV_per_atom": 90, "magnetic_order": "none"}, "notes_on_the_results": {"notes": ["By Löwdin's projections, Sn's valence shell holds 0.78 s and 1.31 p electrons, of which the p orbital along the axis of Vzz holds 0.44 electrons, and the two across it 0.43 each on average. These counts move charge from anions to cations, so they compare only between sites with like neighbours, and to about 0.03 electron. In our tests an imbalance of under 0.2 electron followed the gradient poorly. In a few test crystals an s electron was worth about +3.6 mm/s of shift, and a p electron −0.4."]}, "run_times": {"this_property": ["r²SCAN+rVV10 single point with electric field gradients (16 atoms, 200 k-points): 32 s on 4 vCPUs (AMD EPYC).", "r²SCAN+rVV10 single point (16 atoms, 200 k-points): 45 s on 4 vCPUs (AMD EPYC).", "Together these used 5.1 vCPU-minutes."]}}